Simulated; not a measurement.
{"material": "amorphous Ge₅₀Ti₂₆Zr₂₄ oxide", "family": "optical oxide films and glasses", "design": {"base": "Ge", "second": "Ti", "second_percent": 26, "third": "Zr", "third_percent": 24, "fourth": null, "fourth_percent": 0}, "nominal_atomic_percent": {"Ge": 16.67, "O": 66.67, "Ti": 8.67, "Zr": 8.0}, "method": "The learned potential PET-MAD-S 1.6 cooled 6 melts of about 101 atoms (starting temperature 3200 to 3800 K) at 70 to 85 K/ps, with its pressure corrected to DFT's, to 45% of their starting temperature, and then to 300 K in a few ps. r²SCAN+rVV10 then relaxed each glass's atoms and volume at 0 K. Springs kept the hot anions from pairing. So fast a quench leaves more disorder than a real glass has, and the composition may really crystallise or unmix. VASP then calculated the cells in r²SCAN+rVV10 at one k-point, without spin. A cell counts as relaxed if no force is over 0.15 eV/Å. A learned potential proposes how the ions follow a strain or a field, and directions in which it slides are pinned. That can leave one cell's modulus a fifth too high. The moduli are Voigt's averages, an upper bound. Neighbours are counted within 1.32 times the cation's usual distance to its three nearest anions, and their means are over the cations. The mean bond length averages each kind of bond's median. The formation energy is from the elements' crystals and molecules, whose runs had their own cutoff and k-meshes, with no correction. The electrons' responses are plain r²SCAN's. The spectrum is of independent electrons on a finer mesh, with the empty bands raised by HSE06's shift. Tauc's line is fitted where α is 30,000 to 200,000 per cm, and no gap is given where it ends well below the cells' lowest transitions. The index is at 633 nm, from ε∞ in a finite field, with that spectrum's dispersion.", "check_against_measurements": {"summary": "Against measurements on dense films and bulk glasses of oxides and oxynitrides, this method's mean error, and its root-mean-square error in a change, were: density 1% low and 5% (45 cases); Young's modulus 18% low and 21% (29 cases); index 1% high and 3% (34 cases); dielectric constant κ 3% low and 37% (76 cases); Tauc gap 13% low and 23% (31 cases, and 1 with no value). Over amorphous materials of all sorts, they were 1% high and 2% for 50 bond lengths, and 1% high and 13% for 53 coordination numbers. No formation energy or thermal conductivity was compared.", "properties": {"density": {"bar": "met", "least_change_taken_as_resolved": "12%"}, "Young's modulus": {"bar": "missed, with an error in a change of 21% (23% among films), against a bar of 11% and 64% for predicting no change", "least_change_taken_as_resolved": "26%"}, "refractive index": {"bar": "missed, with an error in a change of 4.1% among films, against a bar of 3.5% and 19% for predicting no change", "least_change_taken_as_resolved": "7%"}, "dielectric constant κ": {"bar": "missed, with an error in a change of 37% (45% among films), against a bar of 15% and 90% for predicting no change", "least_change_taken_as_resolved": "57%"}, "Tauc gap": {"bar": "missed, with an error in a change of 23%, against a bar of 9% and 39% for predicting no change", "least_change_taken_as_resolved": "26%"}, "mean bond length": {"bar": "missed, with an error in a change of 2.7% among films, against a bar of 2% and 22% for predicting no change", "least_change_taken_as_resolved": "4%"}, "mean coordination number": {"bar": "missed, with an error in a change of 13% (15% among films), against a bar of 10% and 69% for predicting no change", "least_change_taken_as_resolved": "17%"}}}, "density_g_per_cm3": {"mean": 4.375, "standard_error": 0.075, "cells": 6}, "youngs_modulus_gpa": {"mean": 84.347, "standard_error": 6.78, "cells": 6}, "refractive_index": {"mean": 2.0, "standard_error": 0.018, "cells": 4}, "static_dielectric_constant": {"mean": 14.636, "standard_error": 0.541, "cells": 4}, "tauc_gap_ev": {"mean": 4.587, "standard_error": 0.02, "cells": 4}, "mean_coordination": {"mean": 5.015, "standard_error": 0.048, "cells": 6}, "mean_bond_length_angstrom": {"mean": 1.916, "standard_error": 0.006, "cells": 6}, "formation_energy_ev_per_atom": {"mean": -2.574, "standard_error": 0.006, "cells": 6}, "reuss_lower_bound_on_youngs_modulus_gpa": 71.806, "neighbours": {"Ge": {"O": {"number": 4.307, "median_distance_angstrom": 1.769}}, "O": {"Ge": {"number": 1.077, "median_distance_angstrom": 1.769}, "Ti": {"number": 0.678, "median_distance_angstrom": 1.897}, "Zr": {"number": 0.752, "median_distance_angstrom": 2.142}}, "Ti": {"O": {"number": 5.17, "median_distance_angstrom": 1.897}}, "Zr": {"O": {"number": 6.333, "median_distance_angstrom": 2.142}}}, "spectrum": {"note": "Near and below the gap it includes the defect states that so fast a quench leaves.", "photon_energy_ev": [3.6, 4.1, 4.6, 5.1, 5.6, 6.1, 6.6, 7.1, 7.6], "epsilon_2": [0.0, 0.0, 0.031, 0.551, 1.757, 2.767, 3.37, 3.757, 4.051]}, "notes_on_the_results": {"remarks": ["HSE06's highest filled and lowest empty levels at Γ, which may be a defect's, lie 4.62, 4.54, 4.17, 4.61 eV apart in the cells. It puts the six levels on each side of the gap 1.25 eV further apart, on average, than r²SCAN does.", "Tauc's line is fitted to the cells' mean r²SCAN spectrum of independent electrons, raised by that much, where α is 30,000 to 200,000 cm⁻¹. α first reaches 10,000 cm⁻¹ at 4.80 eV and 100,000 cm⁻¹ at 5.30 eV.", "The cells' own indices are 2.046, 2.003, 1.960, 1.991, and those cells' mean density is 4.460 g/cm³."]}, "run_times": ["melt and quench on the learned potential PET-MAD-S 1.6 (with VASP's single points, to correct its pressure), 6 runs (99 to 102 atoms): 8,403 to 11,179 s each on 4 vCPUs (AMD EPYC).", "r²SCAN+rVV10 relaxation in VASP, 6 runs (99 to 102 atoms): 1,103 to 3,698 s each on 16 vCPUs (AMD EPYC, Intel Xeon).", "r²SCAN response to a field in VASP, 4 runs (99 to 102 atoms): 1,884 to 4,055 s each on 16 vCPUs (AMD EPYC, Intel Xeon).", "r²SCAN+rVV10 force constants in VASP, 4 runs (99 to 102 atoms): 1,191 to 3,070 s each on 16 vCPUs (AMD EPYC).", "r²SCAN+rVV10 elastic constants in VASP, 6 runs (99 to 102 atoms): 2,090 to 5,204 s each on 16 vCPUs (AMD EPYC, Intel Xeon).", "HSE06 levels in VASP, 4 runs (99 to 102 atoms): 200 to 541 s each on 16 vCPUs (AMD EPYC, Intel Xeon).", "r²SCAN optical spectrum in VASP, 4 runs (99 to 102 atoms): 843 to 1,337 s each on 16 vCPUs (AMD EPYC, Intel Xeon)."]}